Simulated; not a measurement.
{"formula": "InGaP2", "space_group": "P-4m2", "property": "point defect", "of": {"defect": "Mg on In's site"}, "method": {"name": "HSE06 supercell at one k-point, with the atoms relaxed from where r²SCAN left them after a search in PBEsol, and corrected for its size, with r²SCAN's changes of energy in a larger supercell of 96 atoms", "program": "VASP 6.6.1, with our DFT code for the band gap and the permittivities, and pydefect 0.10.1 for the correction", "known_error": "Only two deep acceptors' levels were checked, which were 0.06 and 0.13 eV deeper than measured; those tests had no larger supercell and no relaxation in the hybrid."}, "notes": ["Charges from +1 to −1 were calculated, in a supercell of 48 atoms whose images lie 10.6 Å apart. There, at one mean-value k-point, away from Γ, VASP relaxed eight defect structures with PBEsol, and then, with r²SCAN, the best at each charge that the defect held. A relaxation stops, often at its first step in the second functional, once it is predicted to gain under 4 meV more in the first or 8 meV in the second, and that gain is counted. One that runs out of steps may have up to 50 meV left. The size correction (after Kumagai and Oba) uses a static permittivity of 12.2 to 12.3 by axis.", "Only the nearest neighbours are listed, so longer bonds may be left out.", "The remaining notes are on the crystal's structure and ground state.", "The gap in r²SCAN is typically 20 to 30% too narrow, by our tests."], "caution": "Some of these results are doubtful; see the notes after them.", "structure": {"cell": {"a": 4.002, "c": 5.718}, "sites": [["In", "1a", 0, 0, 0], ["Ga", "1c", 0.5, 0.5, 0.5], ["P", "2g", 0, 0.5, 0.2714]], "relaxed_in": "r²SCAN", "starting_structure": "an ordered model of a disordered alloy, made by putting other elements into a structure from the Materials Project or the Crystallography Open Database and relaxing it with the learned potential PET-OMat"}, "values": {"host_band_gap_eV": 1.76, "stable_charges": [0, -1], "transition_levels": [{"charges": "0/-1", "above_valence_band_eV": null, "below_conduction_band_eV": null}]}, "ground_state": {"method": "r²SCAN", "program": "our DFT code", "energy_above_hull_meV_per_atom": 29, "magnetic_order": "none"}, "notes_on_the_results": {"notes": ["VASP then relaxed the perfect cell and three of the defect's structures in HSE06, on the same lattice. The perfect cell's atoms moved by up to 0.01 Å, which gained 0.00 eV, and the defect's structures were given the same moves beforehand. The valence-band top is the perfect cell's highest level, moved by r²SCAN's step from its k-point to the true top. The gap of 1.76 eV is HSE06's by our DFT code on r²SCAN's structure, plus the 0.01 eV by which relaxing widened it at the cell's k-point.", "A carrier is widely spread in the hybrid. In so small a cell its exchange with itself and the size correction then make its level too deep, so that isn't settled. In our tests such acceptors came out 0.15 to 0.35 eV deeper than measured.", "With r²SCAN, VASP also relaxed the states that are stable or nearly so in a larger supercell, of 96 atoms whose images lie 14.0 Å apart, and corrected them likewise. That changed their energies by −0.21 eV at 0 and 0.00 eV at −1. HSE06 wasn't run in that cell, and its energies at those charges are given the same changes.", "As the Fermi level rises through the gap, the defect's charge goes from 0 to −1. (0/−1) isn't settled, and came out 0.21 eV above the valence-band top and 1.56 eV below the conduction-band bottom. No positive state was found to be stable in the gap.", "Counting from the valence-band top, the study from r²SCAN's energies, in HSE06's gap of 1.75 eV on r²SCAN's structure, has (0/−1) shallow, about 0.038 eV from the valence-band top by a hydrogen-like model.", "At a charge of −1, it has 4 P at 2.49 Å, where In had 4 P at 2.53 Å. At a charge of 0, with one unpaired electron and 66% of the atoms' spin on four P, it has 4 P at 2.48 to 2.56 Å, where In had 4 P at 2.53 Å.", "The defect's own relaxation in HSE06 gained 0.02 eV at +1, 0.01 eV at 0 and 0.00 eV at −1. At a charge of 0 a carrier has a wide orbital, which in so small a cell gains up to 0.12 eV too much by exchange with itself, so it may be bound that much less.", "The following capture's numbers are only for information, and aren't settled, since its level isn't. At a charge of 0 the defect can capture an electron from the conduction-band bottom, which frees 1.56 eV. The atoms then move, by 1.3 amu^½ Å in mass-weighted distance, and give 0.15 eV to phonons, so the emission peaks at 1.41 eV. Of that relaxation, 0.04 eV is the correction for the cell's size, mostly for the ions' polarisation beyond it. The motion and its forces are only those within the cell. By the forces that set off that motion, the phonons' mean energy is 33 meV, and so the Huang–Rhys factor is 4.5. That makes the band 0.16 eV wide at half its height in the cold, and 0.22 eV at 300 K. The two states' parabolas cross 3.3 eV up, which is the classical barrier to capture without light. Any error in HSE06's gap passes into these energies.", "The remaining notes are on the crystal's structure and ground state.", "Another structure of this formula, one from Alexandria in space group I-42d, lies 17 meV per atom below the crystal."]}, "run_times": {"this_property": ["Our DFT code, r²SCAN single point (4 atoms, 96 k-points): 8 s on 4 vCPUs (Intel Xeon Platinum 8488C).", "Our DFT code, HSE06 single point with band energies (4 atoms, 245 k-points, bands at 1 k-point): 27 s on 16 vCPUs (AMD EPYC).", "Our DFT code, r²SCAN single point with band energies (4 atoms, 245 k-points, bands at 4 k-points): 6 s on 4 vCPUs (AMD EPYC).", "Our DFT code, r²SCAN DFPT Γ-point phonons, permittivity and Born charges with their ground state (4 atoms, 256 k-points, 864-point k-mesh for the density and further k-points of its own for the field's response): 58 s on 4 vCPUs (Intel Xeon 6975P-C).", "pydefect, finite-size charge corrections, 12 runs: 1 to 3 s each on 4 vCPUs (AMD EPYC), summing to 24 s.", "Its runs, timed or not, include those on the perfect crystal, and the semilocal search for the defect's structures."]}}